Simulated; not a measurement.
{"formula": "Pt5SnGe", "space_group": "P4/mmm", "property": "electric field gradients and quadrupole couplings", "method": {"name": "r²SCAN", "program": "dft", "known_error": "These runs use's own PAW data, which differ from the ground state's."}, "notes": ["The gradients are for atoms at rest. Vzz is the tensor's principal value of largest size. A coupling is the size of eQVzz/h, for the isotope's tabulated quadrupole moment Q (Stone, IAEA, INDC(NDS)-0833, 2021). A site's number counts its element's sites in the structure's order.", "Spin–orbit coupling is left out, which can move the gradients at and beside Pt and Sn. In our tests it moved some heavy elements' by next to nothing, and Bi's in Bi₂Se₃ by over half."], "caution": "Some of these results are doubtful; see the notes after them.", "structure": {"cell": {"a": 4.016, "c": 7.106}, "sites": [["Pt", "1a", 0, 0, 0], ["Pt", "4i", 0, 0.5, 0.2858], ["Sn", "1c", 0.5, 0.5, 0], ["Ge", "1b", 0, 0, 0.5]], "relaxed_in": "r²SCAN", "starting_structure": "a calculated one from the Alexandria database"}, "values": {"sites": {"Pt1": {"Vzz_1e21_V_per_m2": -13.3, "asymmetry": 0.0, "Vzz_axis": "along c"}, "Pt2": {"Vzz_1e21_V_per_m2": -10.9, "asymmetry": 0.56, "Vzz_axis": "at right angles to c"}, "Sn": {"Vzz_1e21_V_per_m2": 0.6, "asymmetry": 0.0}, "Ge": {"Vzz_1e21_V_per_m2": 1.28, "asymmetry": 0.0, "isotope": "73Ge", "quadrupole_coupling_size_MHz": 6.05, "highest_NQR_line_MHz": 1.01}}}, "ground_state": {"method": "r²SCAN", "program": "dft", "energy_above_hull_meV_per_atom": 0, "magnetic_order": "none"}, "notes_on_the_results": {"notes": ["By Löwdin's projections in the DFT code, Pt1's d orbitals hold 9.12 electrons, and dxy + dx²−y² − (dxz + dyz)/2 − dz² is 0.00, with z along the axis of Vzz; Pt2's d orbitals hold 9.06 electrons, and dxy + dx²−y² − (dxz + dyz)/2 − dz² is +0.09, with z along the axis of Vzz. These counts move charge from anions to cations, so they compare only between sites with like neighbours, and to about 0.03 electron. A positive imbalance makes Vzz more positive, but uneven p orbitals, which aren't counted, often outweigh it.", "The gradient at Pt1 and Pt2 is what is left of large parts that cancel.", "At Sn and Ge, a coarser mesh of k-points may change the gradient by up to a quarter, or by 0.04 × 10²¹ V/m² where it is small.", "We haven't compared a gradient at Pt1 and Pt2 with measurement, so the known error doesn't cover it."]}, "run_times": {"this_property": ["r²SCAN single point with electric field gradients (7 atoms, 3,200 k-points): 1.9 min on 4 vCPUs (Intel Xeon).", "r²SCAN single point with electric field gradients on a coarser k-mesh as a check (7 atoms, 1,536 k-points): 24 s on 4 vCPUs (Intel Xeon).", "r²SCAN single point (7 atoms, 720 k-points): 25 s on 4 vCPUs (AMD EPYC).", "Together these used 11 vCPU-minutes."]}}